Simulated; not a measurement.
{"formula": "C17H16Br2N2", "space_group": "P-1", "property": "relaxed structure and formation energy", "method": {"name": "r²SCAN+rVV10", "program": "dft", "known_error": "On molecular and organic crystals with hydrogen in our tests, none with a Hubbard U, it put 14 formation energies 0.1 eV per atom below their measured enthalpies, and made volumes 5% too small, on average. Its competing phases and elements may have used any of our builds. Put on one zero, their energies agreed within 0.13 meV per atom in nine of ten, but about one magnetic run in fifty ended in another state."}, "notes": ["The hull is built from a list of measured and predicted phases of these elements, in the same method. Most of those were relaxed by a learned potential and then loosely by DFT, which in a few left the potential's cell as it was.", "The formation energy leaves out zero-point energy, which matters with so much hydrogen.", "The cohesive energy is relative to free atoms, and not to free molecules.", "An organic compound can lie far above the hull and still keep, since its bonds change only over high barriers.", "The groups are judged by their atoms' distances, and leave out bonds to metals.", "A label such as C1 counts that element's sites, in the structure's order.", "The formation energy is relative to graphite, H₂ molecules, N₂ molecules and solid Br₂.", "Our list of phases has no other structure of this formula, so none was compared.", "In a crystal of molecules, the gap in r²SCAN+rVV10 was typically 35 to 45% narrower than by G₀W₀ in our tests."], "structure": {"cell": {"a": 6.77, "b": 9.824, "c": 11.941, "alpha": 99.58, "beta": 95.97, "gamma": 108.55}, "sites": [["C", "2i", 0.0022, 0.449, 0.3261], ["C", "2i", 0.0474, 0.3222, 0.6419], ["C", "2i", 0.0445, 0.6846, 0.1141], ["C", "2i", 0.0903, 0.6008, 0.1899], ["C", "2i", 0.1503, 0.7286, 0.4472], ["C", "2i", 0.1787, 0.7286, 0.0375], ["C", "2i", 0.2008, 0.8586, 0.5285], ["C", "2i", 0.2759, 0.5665, 0.1891], ["C", "2i", 0.2848, 0.6458, 0.4488], ["C", "2i", 0.3588, 0.6898, 0.0288], ["C", "2i", 0.3447, 0.495, 0.2813], ["C", "2i", 0.3847, 0.9148, 0.6102], ["C", "2i", 0.4027, 0.6088, 0.1074], ["C", "2i", 0.4295, 0.0525, 0.6983], ["C", "2i", 0.4754, 0.7018, 0.5266], ["C", "2i", 0.4985, 0.7342, 0.9426], ["C", "2i", 0.4783, 0.1658, 0.3965], ["H", "2i", 0.0305, 0.6542, 0.735], ["H", "2i", 0.0577, 0.231, 0.6807], ["H", "2i", 0.0954, 0.5702, 0.6073], ["H", "2i", 0.0954, 0.2846, 0.8838], ["H", "2i", 0.0925, 0.9199, 0.5283], ["H", "2i", 0.1869, 0.3584, 0.6008], ["H", "2i", 0.3029, 0.0977, 0.6864], ["H", "2i", 0.319, 0.379, 0.2474], ["H", "2i", 0.366, 0.3024, 0.0471], ["H", "2i", 0.4116, 0.6862, 0.8548], ["H", "2i", 0.4179, 0.3604, 0.4703], ["H", "2i", 0.4439, 0.032, 0.7856], ["H", "2i", 0.4219, 0.8641, 0.3067], ["H", "2i", 0.4424, 0.1467, 0.0489], ["H", "2i", 0.4542, 0.4192, 0.8929], ["H", "2i", 0.5135, 0.5489, 0.3135], ["N", "2i", 0.0508, 0.4446, 0.7321], ["N", "2i", 0.2261, 0.503, 0.3771], ["Br", "2i", 0.1127, 0.8515, 0.9427], ["Br", "2i", 0.215, 0.0913, 0.2928]], "relaxed_in": "r²SCAN+rVV10", "before_relaxation": {"source": "a measured one from the Crystallography Open Database", "space_group": "P-1", "cell": {"a": 6.891, "b": 10.037, "c": 12.062, "alpha": 99.83, "beta": 95.97, "gamma": 107.82}, "sites": [["C", "2i", 0.0129, 0.4562, 0.3267], ["C", "2i", 0.0409, 0.3202, 0.6388], ["C", "2i", 0.042, 0.6846, 0.1171], ["C", "2i", 0.0933, 0.6068, 0.1931], ["C", "2i", 0.1534, 0.7303, 0.4493], ["C", "2i", 0.1694, 0.7284, 0.0413], ["C", "2i", 0.2026, 0.8559, 0.5285], ["C", "2i", 0.2758, 0.5758, 0.1924], ["C", "2i", 0.2842, 0.6484, 0.4503], ["C", "2i", 0.3477, 0.6931, 0.0329], ["C", "2i", 0.3488, 0.5065, 0.2831], ["C", "2i", 0.3819, 0.9098, 0.6086], ["C", "2i", 0.3958, 0.6171, 0.1106], ["C", "2i", 0.4268, 0.0471, 0.6953], ["C", "2i", 0.4681, 0.7009, 0.5275], ["C", "2i", 0.4842, 0.7374, 0.9478], ["C", "2i", 0.486, 0.17, 0.3968], ["H", "2i", 0.0155, 0.6324, 0.7289], ["H", "2i", 0.0508, 0.2409, 0.6725], ["H", "2i", 0.0707, 0.5644, 0.6145], ["H", "2i", 0.0793, 0.2929, 0.8823], ["H", "2i", 0.1111, 0.9074, 0.5284], ["H", "2i", 0.1601, 0.3505, 0.6015], ["H", "2i", 0.3116, 0.0815, 0.6873], ["H", "2i", 0.333, 0.408, 0.2495], ["H", "2i", 0.3972, 0.2928, 0.0409], ["H", "2i", 0.409, 0.6939, 0.872], ["H", "2i", 0.4405, 0.3507, 0.4719], ["H", "2i", 0.449, 0.0298, 0.7707], ["H", "2i", 0.4516, 0.8824, 0.3168], ["H", "2i", 0.4715, 0.1602, 0.0425], ["H", "2i", 0.4851, 0.4077, 0.8919], ["H", "2i", 0.4943, 0.5569, 0.3123], ["N", "2i", 0.0451, 0.4393, 0.7295], ["N", "2i", 0.2307, 0.5091, 0.3776], ["Br", "2i", 0.0952, 0.8432, 0.9465], ["Br", "2i", 0.2293, 0.1019, 0.2951]]}}, "values": {"formation_energy_eV_per_atom": -0.016, "energy_above_hull_meV_per_atom": 248, "cohesive_energy_eV_per_atom": 4.91, "band_gap_eV": 3.35, "gap_is_direct": false, "least_direct_gap_eV": 3.37, "density_g_per_cm3": 1.85, "volume_Å3_per_atom": 9.89, "magnetic_order": "none", "covalent_groups_of_non_metals_per_formula_unit": {"C17H16Br2N2": 1}, "dimensions_of_bonding": 0, "is_polar": false, "nearest_neighbours_Å": {"C–H": 1.08, "C–C": 1.38, "C–N": 1.42, "C–Br": 1.91}, "neighbours": {"C1": "2 H at 1.09 Å (109° apart) and 2 N at 1.46 Å (N–C–N 111°)", "C2 and C11": "2 H at 1.09 to 1.10 Å (107 to 108° apart), 1 N at 1.47 Å and 1 C at 1.51 Å (N–C–C 111°)", "C3, C7, C13 and C15": "1 H at 1.08 to 1.09 Å and 2 C at 1.38 to 1.40 Å (C–C–C 119 to 123°)", "C4 and C9": "2 C at 1.39 to 1.40 Å and 1 N at 1.42 to 1.43 Å", "C5, C8, C10 and C12": "3 C at 1.39 to 1.51 Å", "C6 and C17": "2 C at 1.38 to 1.40 Å (123° apart) and 1 Br at 1.91 Å", "C14 and C16": "3 H at 1.09 Å and 1 C at 1.49 Å", "H1, H2, H3, H4, H5, H6, H7, H8, H9, H10, H11, H12, H13, H14, H15 and H16": "1 C at 1.08 to 1.10 Å", "N1 and N2": "3 C at 1.42 to 1.47 Å", "Br1 and Br2": "1 C at 1.91 Å"}, "lowest_mixture_of_other_formulas": [{"formula": "C", "share_of_atoms": 0.405}, {"formula": "NH4Br", "space_group": "P-43m", "share_of_atoms": 0.324, "formation_energy_eV_per_atom": -0.6, "structure_is_from": "the Materials Project"}, {"formula": "CH4", "space_group": "I-43m", "share_of_atoms": 0.27, "formation_energy_eV_per_atom": -0.258, "structure_is_from": "the Materials Project"}], "energy_above_that_mixture_meV_per_atom": 248}, "measured": ["Measured at an unlisted temperature: a = 6.891 Å, b = 10.037 Å, c = 12.062 Å, α = 99.83°, β = 95.97° and γ = 107.82° (Faroughi et al., Acta Crystallographica E, 2007; COD 2212387). The relaxed volume is 5.2% smaller. In the measured cell, the relaxed fractional coordinates put every atom but H within 0.15 Å of its measured place, and every H within 0.28 Å. A measured place of H is often rough, above all where it was found with X-rays, which hardly see H and put it too near the atom that it is bonded to."], "notes_on_the_results": {"notes": ["DFT reaches this structure both by itself and after a learned potential has taken the relaxation's first steps. No distortion of lower symmetry was looked for, except any that an order of spins or orbitals brings, so the crystal may be unstable against one.", "Its volume ends 5% smaller than in the measured structure from which it began. The calculation leaves out thermal and zero-point expansion.", "The strongest bonds, judged by their lengths, form separate C₁₇H₁₆N₂Br₂ groups, and the shortest contact between those is H–H at 2.02 Å. Between atoms other than H it is C–C at 3.50 Å.", "No moments survive from a start with parallel spins.", "The band gap is indirect, from a point near k = (0.42, −0.62, 0.23) to the zone-boundary point k = (0.5, 0, −0.5). At their nearest, the two edges' k-points lie 0.26 Å⁻¹ apart. The least direct gap lies at a point near k = (−0.54, 0.1, 0.38). Here k is in the reciprocal axes of the conventional cell."]}, "run_times": {"relaxation_and_ground_state": ["The learned potential PET-MAD, first guess at the structure, which DFT may not use (74 atoms): 59 s on 4 vCPUs (AMD EPYC).", "r²SCAN+rVV10 single point, 2 runs (74 atoms, spin-polarised): 22 s (12 k-points) and 33 s (18 k-points) on 16 vCPUs (Intel Xeon).", "r²SCAN+rVV10 relaxation, 4 runs (74 atoms): from 23 s (12 k-points, 6 steps) to 80 s (72 k-points, 2 steps) on 16 vCPUs (Intel Xeon), summing to 3.1 min.", "r²SCAN+rVV10 single point with band energies, 3 runs (74 atoms, 18 k-points): from 19 s (bands at 15 k-points) to 57 s (bands at 70 k-points) on 16 vCPUs (Intel Xeon), summing to 2.2 min.", "Together these used 1.7 vCPU-hours."]}}